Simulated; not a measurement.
{"material": "amorphous SiO₂/largely crystalline HfO₂ with an oxide layer of 50% W and 50% Zr, at 10.9×10¹⁴ cations/cm²", "family": "thinner and thicker dipole layers between amorphous silica and largely crystalline hafnia", "design": {"dopant": "Zr", "codopant": "W", "share": 50, "cations": 12}, "added_cations_1e14_per_cm2": {"W": 5.44, "Zr": 5.44}, "method": "Learned potentials made this structure. NEP89 quenched the two films, and PET-MAD relaxed them, and then, with every mass set to 25 u, melted the middle of the stack at 5000 K, held it at 3200 K for 4.5 ps, cooled it to 1400 K in 9 ps and then to 100 K, and relaxed it. r²SCAN at 500 eV (PAW, Γ point, dipole correction) then relaxed it for up to 12 steps, towards 0.12 eV/Å. Atoms tagged 0 stayed where the potentials put them, and those tagged 2 moved as one body. The undoped stacks' and crystalline oxides' values were calculated beforehand in the DFT code, with the same PAW files. A threshold shift is the vacuum step of a blank, which is the same stack with a layer of HfO₂, less this stack's. The blank's layer has as many cations as this one. What HSE06 adds to the blank is taken from a blank with eight. No cell was tested for whether bonds still join the silica to the hafnia.", "check_against_measurements": "At this dose the method failed its check. With La, Al and Y, mean shifts from the blank were 0.37 V off, where predicting no shift gives 0.29, though the three came out in the measured order. From the stack with no layer, which wasn't the check's zero, they were 0.20 V off. The measured values were interpolated or scaled from other doses, and the other elements and quantities are unchecked at this one. No measured shift was compared for W. No measured shift was compared for Zr.", "limits": "There is no silicon channel, gate metal or fixed charge, and the layer was put at the interface by hand. The potentials have no explicit long-range electrostatics. PET-MAD's energies favour large dipoles more than r²SCAN's do, so it probably exaggerates differences between layers. The slab's free faces can set its gap. The melt's height is fixed by an assumed volume for each oxide, which the added thickness mostly repeats.", "note": "This is one small glass. Its step scatters from glass to glass by 0.6 to 1.2 V, depending on the layer, so only the mean of many is a prediction. A state's shares are as the DFT code divides it among the atoms, and another division would give other shares.", "zero_of_the_shifts": "The blank only adds HfO₂ to HfO₂, which should shift nothing, yet its vacuum step lies 0.41 ± 0.05 V from that of the stack with no layer, for an unknown cause. So the zero of these shifts is unsure by about that much, and those from the blank were mostly more negative than the measured ones. This layer's mean shift is negative from the blank and positive from the stack with no layer, so the calculation doesn't show which way it moves a threshold.", "threshold_shift_of_all_cells_V": {"mean": -0.16, "standard_error": 0.068, "cells": 128, "mean_from_the_stack_with_no_layer": 0.25}, "r2SCAN": {"vacuum_step_hafnia_less_silica_eV": -1.838, "slab_gap_eV": 3.149, "highest_filled_state_shares": {"O": 0.96, "Si": 0.02, "Hf": 0.0, "Zr": 0.01, "W": 0.01}, "lowest_empty_state_shares": {"O": 0.38, "Si": 0.0, "Hf": 0.02, "Zr": 0.03, "W": 0.56}, "threshold_shift_V": 0.166, "largest_force_left_eV_per_angstrom": 0.107, "dopants": {"W": {"effective_coordination_number": 4.54, "oxygen_bond_angstrom": 1.838, "share_of_its_oxygens_on_Si": 0.15, "share_of_its_oxygens_on_Hf": 0.37}, "Zr": {"effective_coordination_number": 5.25, "oxygen_bond_angstrom": 2.066, "share_of_its_oxygens_on_Si": 0.1, "share_of_its_oxygens_on_Hf": 0.67}}, "Si_O_Si_bridges": 44, "oxygens_on_one_Si": 8, "O_O_bonds": 0}, "structure_from_the_learned_potentials": {"cell_angstrom": [10.5, 10.5, 32.0], "elements": "O O O O O Si Si O Si Si Si Si O O O O O O Si O O O Si O Si Si O Si Si O O O O O O Si O O O O Si O O O O Si Si Si O O O Si Si Si O O O O O O O Si O O O Si O O Si Si O O Hf O O O Hf Hf O O O O Hf O O Hf O O Hf O Hf O O O Hf O O O O O Hf Hf O O O O O O O Hf O O O O O O O Hf Hf Hf Hf O O O O O Hf O O Hf Hf O O Hf Hf O O Hf Hf O Hf Hf O O O O O O O O O O O Zr O O O O O O O O W O O Zr W Zr O O O O W O O O O Zr Zr W W W O O Zr O", "tags": "000111011101001011000011101100111010001100010100101011000010011110001111122112112121112111222211122221122222211211121122211122222212112112111221111111111111111111111111111111111111111111", "positions_angstrom": [[0.65, 7.372, 8.792], [7.923, 1.244, 9.02], [8.606, 9.774, 6.007], [1.47, 1.169, 11.559], [3.036, 9.738, 10.945], [7.714, 6.785, 10.197], [7.054, 9.508, 6.45], [6.579, 7.532, 11.071], [8.072, 2.82, 9.372], [5.954, 7.188, 12.528], [3.577, 5.791, 7.382], [3.152, 8.394, 11.862], [9.646, 9.429, 8.315], [1.666, 3.479, 5.455], [9.038, 7.699, 10.306], [0.365, 2.667, 7.553], [9.848, 5.067, 12.312], [2.721, 7.219, 10.841], [6.63, 6.561, 7.185], [2.725, 1.775, 7.077], [2.504, 6.864, 6.783], [7.392, 6.573, 8.63], [1.155, 1.561, 13.085], [0.924, 3.154, 13.083], [4.732, 4.477, 12.285], [6.426, 0.661, 8.758], [5.545, 0.729, 10.123], [8.651, 4.193, 11.665], [10.016, 9.482, 6.747], [9.395, 3.806, 5.683], [9.217, 3.21, 10.452], [7.841, 5.34, 10.864], [6.665, 1.164, 12.376], [0.58, 0.2, 6.564], [2.271, 1.25, 14.207], [1.262, 1.297, 7.567], [8.175, 3.65, 7.996], [7.003, 2.709, 5.756], [6.678, 3.044, 10.206], [1.671, 4.88, 11.183], [0.353, 3.848, 6.407], [1.536, 0.612, 8.995], [5.041, 6.431, 7.474], [4.893, 2.893, 11.964], [3.737, 4.37, 6.637], [2.758, 4.977, 14.668], [5.783, 1.675, 6.066], [3.136, 2.977, 6.072], [7.881, 3.351, 12.778], [4.432, 2.27, 5.338], [9.055, 0.385, 17.145], [7.929, 3.869, 6.409], [2.847, 5.679, 10.403], [1.655, 10.487, 10.492], [6.676, 9.743, 8.023], [6.801, 7.912, 6.28], [5.627, 1.62, 7.7], [6.175, 0.134, 5.624], [4.585, 8.048, 12.536], [0.434, 5.36, 7.023], [0.163, 8.031, 6.33], [10.191, 8.471, 9.511], [0.483, 9.366, 10.589], [5.816, 5.58, 12.78], [2.16, 8.479, 13.15], [0.928, 6.899, 7.236], [2.892, 5.455, 8.814], [7.207, 5.324, 6.298], [5.931, 1.942, 11.159], [0.861, 4.661, 12.563], [2.574, 3.808, 15.721], [1.381, 5.554, 13.879], [6.858, 9.32, 19.943], [1.494, 0.166, 24.649], [10.238, 8.272, 26.659], [4.848, 1.19, 20.97], [3.682, 7.14, 17.234], [3.241, 1.583, 25.132], [3.422, 3.822, 19.588], [4.59, 6.114, 20.665], [6.743, 0.213, 26.603], [7.235, 7.802, 18.848], [10.239, 6.832, 25.135], [9.158, 6.119, 20.768], [7.897, 0.581, 20.789], [1.359, 8.958, 18.593], [4.99, 7.946, 24.845], [3.307, 6.63, 22.959], [1.555, 10.469, 22.485], [10.261, 4.925, 18.442], [4.991, 9.419, 26.234], [8.502, 5.418, 24.649], [3.241, 0.214, 26.605], [8.488, 7.944, 24.847], [8.442, 10.185, 22.582], [9.761, 2.348, 19.322], [10.362, 4.047, 22.791], [6.737, 8.272, 26.662], [4.99, 2.698, 24.842], [6.742, 5.462, 26.604], [4.991, 4.169, 26.232], [10.201, 2.608, 21.37], [5.4, 3.788, 21.41], [10.244, 5.463, 26.609], [3.241, 5.464, 26.607], [3.242, 8.274, 26.659], [8.502, 0.166, 24.649], [1.493, 5.416, 24.65], [10.243, 0.212, 26.607], [3.333, 7.874, 21.082], [6.758, 6.07, 22.895], [8.491, 2.695, 24.847], [1.549, 1.506, 21.092], [5.112, 8.968, 20.885], [10.312, 7.715, 19.062], [1.49, 7.944, 24.848], [3.241, 9.282, 22.623], [1.49, 5.286, 22.524], [3.239, 6.834, 25.134], [6.738, 6.833, 25.135], [1.491, 9.419, 26.234], [3.131, 4.063, 22.602], [6.4, 0.004, 18.438], [2.283, 5.656, 18.055], [4.996, 0.17, 24.649], [10.243, 3.022, 26.656], [8.491, 9.418, 26.234], [6.739, 3.023, 26.658], [1.494, 2.695, 24.845], [1.493, 4.168, 26.234], [10.332, 7.836, 21.23], [3.243, 3.022, 26.658], [6.658, 1.446, 22.938], [4.885, 5.343, 22.56], [6.74, 1.585, 25.133], [10.254, 6.602, 22.991], [10.112, 1.281, 22.873], [8.494, 4.168, 26.233], [5.031, 10.362, 22.581], [1.588, 9.125, 20.738], [2.362, 1.856, 16.094], [10.242, 1.582, 25.132], [4.992, 5.419, 24.648], [8.269, 3.428, 21.487], [6.225, 0.633, 14.924], [8.49, 1.882, 15.016], [5.942, 3.003, 19.085], [10.332, 10.297, 19.275], [9.97, 7.373, 14.237], [10.378, 9.29, 22.705], [5.923, 3.289, 14.658], [8.152, 5.388, 14.626], [6.901, 7.668, 13.78], [6.697, 2.19, 20.922], [1.134, 4.053, 20.691], [7.01, 5.287, 19.452], [1.634, 0.29, 17.735], [4.024, 1.079, 16.743], [1.836, 8.018, 16.805], [8.495, 8.689, 21.121], [4.861, 5.529, 17.869], [10.26, 0.802, 13.497], [1.408, 4.369, 18.84], [6.704, 9.344, 22.94], [1.598, 6.621, 21.046], [1.375, 7.784, 14.78], [8.314, 7.051, 14.874], [3.331, 2.558, 21.256], [3.256, 1.306, 23.027], [3.15, 6.417, 15.325], [1.472, 2.772, 18.001], [8.463, 7.026, 16.673], [9.626, 0.254, 15.189], [3.592, 4.486, 13.409], [4.264, 5.11, 10.88], [4.858, 8.538, 16.571], [8.428, 9.491, 14.995], [5.538, 10.398, 16.67], [8.599, 5.242, 22.468], [5.319, 4.684, 19.384], [6.973, 2.092, 14.03], [10.417, 1.154, 18.101], [3.193, 8.096, 19.005], [0.532, 9.598, 15.317], [8.661, 6.49, 18.736], [0.294, 1.656, 16.175]]}, "structure_after_r2SCAN": {"cell_angstrom": [10.5, 10.5, 32.0], "elements": "O O O O O Si Si O Si Si Si Si O O O O O O Si O O O Si O Si Si O Si Si O O O O O O Si O O O O Si O O O O Si Si Si O O O Si Si Si O O O O O O O Si O O O Si O O Si Si O O Hf O O O Hf Hf O O O O Hf O O Hf O O Hf O Hf O O O Hf O O O O O Hf Hf O O O O O O O Hf O O O O O O O Hf Hf Hf Hf O O O O O Hf O O Hf Hf O O Hf Hf O O Hf Hf O Hf Hf O O O O O O O O O O O Zr O O O O O O O O W O O Zr W Zr O O O O W O O O O Zr Zr W W W O O Zr O", "tags": "000111011101001011000011101100111010001100010100101011000010011110001111122112112121112111222211122221122222211211121122211122222212112112111221111111111111111111111111111111111111111111", "positions_angstrom": [[0.65, 7.372, 8.792], [7.923, 1.244, 9.02], [8.606, 9.774, 6.007], [1.516, 1.185, 11.556], [3.076, 9.761, 10.887], [7.728, 6.821, 10.18], [7.054, 9.508, 6.45], [6.596, 7.588, 11.038], [8.083, 2.823, 9.365], [5.99, 7.267, 12.502], [3.577, 5.791, 7.382], [3.188, 8.438, 11.829], [9.646, 9.429, 8.315], [1.666, 3.479, 5.455], [9.052, 7.724, 10.308], [0.365, 2.667, 7.553], [9.918, 5.114, 12.26], [2.762, 7.234, 10.845], [6.63, 6.561, 7.185], [2.725, 1.775, 7.077], [2.504, 6.864, 6.783], [7.392, 6.573, 8.63], [1.211, 1.611, 13.075], [0.984, 3.205, 13.078], [4.809, 4.549, 12.268], [6.426, 0.661, 8.758], [5.557, 0.761, 10.131], [8.712, 4.249, 11.624], [10.016, 9.482, 6.747], [9.395, 3.806, 5.683], [9.24, 3.233, 10.426], [7.871, 5.386, 10.858], [6.763, 1.233, 12.347], [0.58, 0.2, 6.564], [2.333, 1.311, 14.197], [1.262, 1.297, 7.567], [8.175, 3.65, 7.996], [7.003, 2.709, 5.756], [6.695, 3.077, 10.191], [1.754, 4.885, 11.184], [0.353, 3.848, 6.407], [1.536, 0.612, 8.995], [5.041, 6.431, 7.474], [4.963, 2.952, 11.993], [3.737, 4.37, 6.637], [2.824, 5.099, 14.634], [5.783, 1.675, 6.066], [3.136, 2.977, 6.072], [7.94, 3.44, 12.76], [4.432, 2.27, 5.338], [9.118, 0.517, 17.138], [7.929, 3.869, 6.409], [2.906, 5.697, 10.397], [1.676, 10.5, 10.486], [6.676, 9.743, 8.023], [6.801, 7.912, 6.28], [5.627, 1.62, 7.7], [6.175, 0.134, 5.624], [4.612, 8.105, 12.519], [0.434, 5.36, 7.023], [0.163, 8.031, 6.33], [10.209, 8.485, 9.51], [0.511, 9.372, 10.592], [5.879, 5.664, 12.766], [2.191, 8.582, 13.11], [0.928, 6.899, 7.236], [2.892, 5.455, 8.814], [7.207, 5.324, 6.298], [5.966, 1.977, 11.158], [0.923, 4.708, 12.552], [2.652, 3.924, 15.683], [1.433, 5.63, 13.85], [6.95, 9.549, 19.904], [1.575, 0.409, 24.577], [10.319, 8.514, 26.588], [4.932, 1.435, 20.906], [3.78, 7.316, 17.167], [3.322, 1.826, 25.061], [3.537, 4.05, 19.534], [4.686, 6.345, 20.598], [6.824, 0.456, 26.532], [7.348, 8.056, 18.788], [10.32, 7.074, 25.064], [9.249, 6.357, 20.709], [7.996, 0.813, 20.732], [1.461, 9.146, 18.528], [5.071, 8.189, 24.774], [3.396, 6.868, 22.887], [1.646, 10.686, 22.417], [10.35, 5.14, 18.407], [5.072, 9.662, 26.162], [8.583, 5.66, 24.578], [3.322, 0.456, 26.534], [8.568, 8.186, 24.776], [8.538, 10.413, 22.521], [9.827, 2.56, 19.258], [10.445, 4.275, 22.724], [6.818, 8.515, 26.59], [5.071, 2.94, 24.77], [6.823, 5.705, 26.533], [5.072, 4.412, 26.161], [10.279, 2.84, 21.313], [5.498, 4.015, 21.358], [10.324, 5.705, 26.538], [3.322, 5.707, 26.535], [3.322, 8.516, 26.588], [8.583, 0.409, 24.578], [1.574, 5.659, 24.578], [10.324, 0.454, 26.535], [3.429, 8.098, 21.018], [6.841, 6.308, 22.83], [8.572, 2.937, 24.775], [1.631, 1.724, 21.04], [5.182, 9.206, 20.824], [10.401, 7.934, 18.992], [1.571, 8.187, 24.777], [3.328, 9.513, 22.569], [1.572, 5.512, 22.455], [3.32, 7.076, 25.063], [6.819, 7.076, 25.064], [1.572, 9.662, 26.163], [3.223, 4.303, 22.542], [6.467, 0.233, 18.42], [2.377, 5.813, 17.955], [5.076, 0.413, 24.577], [10.324, 3.265, 26.585], [8.572, 9.66, 26.163], [6.82, 3.266, 26.587], [1.575, 2.937, 24.774], [1.574, 4.411, 26.162], [10.428, 8.068, 21.165], [3.324, 3.265, 26.587], [6.737, 1.683, 22.875], [4.974, 5.577, 22.489], [6.821, 1.827, 25.062], [10.34, 6.833, 22.921], [10.186, 1.514, 22.808], [8.575, 4.411, 26.162], [5.11, 10.6, 22.511], [1.692, 9.34, 20.674], [2.432, 1.977, 16.064], [10.323, 1.824, 25.061], [5.073, 5.662, 24.576], [8.355, 3.661, 21.42], [6.236, 0.759, 14.859], [8.523, 1.979, 15.003], [6.056, 3.238, 19.02], [10.446, 10.516, 19.258], [10.028, 7.492, 14.211], [10.483, 9.515, 22.649], [6.01, 3.424, 14.649], [8.218, 5.51, 14.534], [6.941, 7.784, 13.736], [6.791, 2.419, 20.846], [1.252, 4.248, 20.64], [7.09, 5.539, 19.416], [1.714, 0.487, 17.684], [4.101, 1.241, 16.736], [1.942, 8.194, 16.754], [8.598, 8.918, 21.073], [4.973, 5.717, 17.784], [10.307, 0.878, 13.492], [1.488, 4.566, 18.778], [6.787, 9.583, 22.856], [1.688, 6.828, 20.967], [1.43, 7.903, 14.748], [8.362, 7.168, 14.816], [3.41, 2.791, 21.199], [3.344, 1.543, 22.96], [3.209, 6.545, 15.281], [1.545, 2.961, 17.951], [8.481, 7.13, 16.613], [9.666, 0.362, 15.186], [3.662, 4.603, 13.381], [4.344, 5.151, 10.848], [4.957, 8.711, 16.529], [8.458, 9.609, 14.978], [5.623, 10.574, 16.64], [8.678, 5.478, 22.397], [5.406, 4.906, 19.322], [7.027, 2.21, 13.998], [10.479, 1.344, 18.059], [3.28, 8.266, 18.941], [0.564, 9.703, 15.333], [8.732, 6.712, 18.686], [0.342, 1.804, 16.136]]}, "run_times": ["melt and quench of 2 cells with the learned potential PET-MAD, 64 runs (186 atoms): 4,592 to 6,851 s each on 4 vCPUs (AMD EPYC).", "r²SCAN relaxation, 128 runs (186 atoms): 148 to 1,033 s each on 16 vCPUs (AMD EPYC, Intel Xeon).", "HSE06 single point, 4 runs (186 atoms): 611 to 1,264 s each on 16 vCPUs (AMD EPYC, Intel Xeon)."]}